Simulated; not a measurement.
{"formula": "ScPO4", "space_group": "I4_1/amd", "property": "refractive index and optical absorption", "method": {"name": "r²SCAN by independent particles, moved to HSE06's gap, without excitons, local fields, phonons or spin–orbit coupling", "program": "dft", "known_error": "In our tests on 54 crystals with direct gaps over 1.2 eV, it missed the refractive index measured below the gap by 3% on average, while Abbe numbers were about a quarter too high, and absorption near the edge was often only half the measured."}, "notes": ["Local fields, which are strong in a molecule or a molecular ion, would lower the index most along its bonds, and can halve the birefringence.", "The onsets share the error of HSE06's gap. In our tests on 19 crystals other than halides to which it gave over 6 eV, HSE06 missed the measured gap, mostly an edge of absorption, by 0.65 eV on average, and was usually too narrow.", "The remaining notes are on the crystal's structure and ground state.", "The gap in r²SCAN is typically 20 to 30% too narrow, by our tests."], "values": {"refractive_index_at_long_wavelengths": 1.81, "electronic_permittivity": 3.26, "refractive_index_at_589_nm": 1.83, "refractive_index_at_589_nm_by_polarisation": {"across c": 1.79, "along c": 1.89}, "birefringence_at_long_wavelengths": 0.097, "birefringence_at_589_nm": 0.101, "abbe_number": 56, "onset_of_direct_absorption_at_1_per_μm_eV": 7.01, "onset_above_band_gap_eV": 0.31, "onset_of_direct_absorption_at_10_per_μm_eV": 7.08, "direct_absorption_at_589_nm_per_μm": 0, "efficiency_of_an_ideal_solar_cell_0.5_μm_thick_by_direct_absorption_percent": 0.0}, "structure": {"origin_choice": 2, "cell": {"a": 6.591, "c": 5.793}, "sites": [["Sc", "4a", 0, 0.75, 0.125], ["P", "4b", 0, 0.25, 0.375], ["O", "16h", 0, 0.0698, 0.2066]], "relaxed_in": "r²SCAN", "starting_structure": "a measured one from the Crystallography Open Database"}, "measured": ["The measured optical gap is 7.5 eV, at the first exciton peak, at an unstated temperature, by luminescence excitation spectroscopy, on a powder, taken here to be of the form with space group I4_1/amd (Spassky et al., Materials, 2022).", "Another published value of the optical gap is 7 eV, at an unstated temperature, from the optical absorption edge, on a single crystal, taken here to be of the form with space group I4_1/amd (Trukhin and Boatner, Materials Science Forum, 1997).", "A measured optical gap includes the effect of vibrations, which usually narrow it, by as much as 1 eV in the widest gaps. The exciton's binding lowers it too, and only some calculations include that. It can lie above a calculated one where the gap is indirect or forbidden, or where it is read from a Tauc plot, which depends on the kind of transition that is assumed."], "ground_state": {"method": "r²SCAN", "program": "dft", "energy_above_hull_meV_per_atom": 0, "magnetic_order": "none"}, "notes_on_the_results": {"notes": ["Every transition is moved up by 1.57 eV, which makes the least direct gap 6.99 eV, as in HSE06. The band gap in HSE06 is 6.70 eV, and without phonons nothing is absorbed between the two.", "The transition across r²SCAN's least direct gap, at Γ, is weak: its Kane energy 2|p|²/m is 0.01 eV, as a mean over polarisations (0.00 across c and 0.03 along c). That is summed over the 2 transitions within about 0.03 eV of the lowest. The first transition at that point whose mean Kane energy is 1 eV or more lies 0.61 eV higher. But absorption is strong just above that gap, so the transition across the least direct gap doesn't describe the edge.", "The polarisations' onsets lie close together: their spread, from where one reaches 1 per μm to where all do, is 0.03 eV.", "Up to 14 eV, the mean ε₂, smoothed, has peaks of 4.6 at 8.8 eV, 3.2 at 9.8 eV and 2.9 at 10.8 eV."]}, "run_times": {"this_property": ["HSE06 single point with band energies (12 atoms, 45 k-points, bands at 3 k-points): 14 s on 16 vCPUs (AMD EPYC).", "r²SCAN single point with independent-particle optics, 2 runs (12 atoms, 5×5×5 k-mesh): 10 s (1 k-point for the optics, 31 empty bands) and 81 s (41 empty bands) on 4 vCPUs (Intel Xeon).", "Together these used 9.8 vCPU-minutes."]}}